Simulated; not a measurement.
{"formula": "Cs2(HF)(HF2)Cl", "space_group": "Fmm2", "property": "spin–orbit splittings at the band edges", "method": {"name": "r²SCAN with spin–orbit coupling", "program": "dft", "known_error": "In our tests on 11 semiconductors with no atom heavier than tellurium, r²SCAN's split-off energies were typically 5% under the measured ones (in Carrier and Wei, arXiv:cond-mat/0403409), while its gaps are usually too narrow, and its spin splittings have had only one test against measurement (Sakano et al., arXiv:1205.3005)."}, "notes": ["The bands, and so the gap, were made self-consistent with spin–orbit coupling, with no atom moved.", "Coordinates of k are in the reciprocal axes of the conventional cell.", "The remaining notes are on the crystal's structure and ground state.", "The gap of a halide in r²SCAN is typically 25 to 35% too narrow, by our tests."], "structure": {"cell": {"a": 8.12, "b": 9.411, "c": 8.918}, "sites": [["Cs", "8b", 0.25, 0.25, 0], ["H", "4a", 0, 0, 0.1431], ["H", "4a", 0, 0, 0.7275], ["Cl", "4a", 0, 0, 0.3385], ["F", "4a", 0, 0, 0.031], ["F", "8c", 0, 0.1218, 0.7259]], "relaxed_in": "r²SCAN", "starting_structure": "a calculated one from the Open Quantum Materials Database"}, "values": {"r²SCAN_gap_without_the_coupling_eV": 6.3, "r²SCAN_gap_with_the_coupling_eV": 6.29, "valence_top_at": "near k = (0.08, 0, 0)", "conduction_bottom_at": "Γ", "valence_spin_splitting_meV": 10, "valence_spin_splitting_coefficient_α_eV_Å": 0.08, "conduction_spin_splitting_meV": 0, "conduction_spin_splitting_coefficient_α_eV_Å": "under 0.05"}, "ground_state": {"method": "r²SCAN", "program": "dft", "energy_above_hull_meV_per_atom": 42, "magnetic_order": "none"}, "notes_on_the_results": {"notes": ["Without the coupling, neither edge is a threefold level that lies clear of the other bands, so no split-off energy is given.", "Spins at the valence edge: the band's two branches lie 9.8 meV apart. The edge lies 0.065 Å⁻¹ from Γ, where time reversal makes them meet, and 2.7 meV higher than the band there. Near Γ they part by 2αk, with a linear coefficient α of 0.08 eV Å along [1 0 0] and next to nothing across it. The spins keep mostly to one axis, along [0 1 0]. Their component along it makes up 95% of their squared length, with each direction of k weighted by its splitting squared. Rashba's pattern makes up 27% of the spins' squared length, with the same weights.", "Spins at the conduction edge: the band's two branches lie within 1 meV of each other. Near Γ they have no splitting that is linear in k, or one with a coefficient under 0.05 eV Å. The fit gives about 0.012, which is too small to be resolved here."]}, "run_times": {"this_property": ["r²SCAN+SOC single point with band energies (8 atoms, 4×4×4 k-mesh, with a search for the band edges over many further k-points): 22 s on 16 vCPUs (Intel Xeon)."]}}